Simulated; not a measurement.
{"formula": "Cs3SmTb2Te6", "space_group": "C2/m", "property": "effective masses", "method": {"name": "r²SCAN+rVV10 without spin–orbit coupling or phonons, as the bare bands' conductivity masses, averaged over each edge's carriers at 300 K", "program": "Our DFT code and BoltzTraP2 26.3.1", "known_error": "We have no test with 4f electrons in the core, and in our tests against HSE06 with spin–orbit coupling, r²SCAN's mean masses were 8% off for the electrons of 12 semiconductors and 13% off for the holes of nine, which were mostly too light."}, "notes": ["A carrier's mass is the harmonic mean over directions.", "The distance to the next band is the least at one k-point, among the states within 0.1 eV of the edge.", "Spin–orbit coupling on its heavy atoms can change the masses markedly.", "Real 4f levels, which are left out, can lie within the gap, and then take the place of a band edge.", "Spin–orbit coupling splits a degenerate valence top, and can make the holes' density-of-states mass lighter.", "Coordinates of k are in the reciprocal axes of the conventional cell.", "The remaining notes are on the crystal's structure and ground state.", "Sm and Tb are calculated as trivalent, with their 4f electrons held in the core, so those moments and levels are left out. Their PAW files are pslibrary's, regenerated with an added f projector that was set by agreement with VASP.", "Sm's empty 4f level may really lie below the conduction band, and narrow the gap.", "The gap in r²SCAN+rVV10 is typically 20 to 30% too narrow, by our tests.", "With spin–orbit coupling a gap in r²SCAN+rVV10 is usually too narrow, so it needn't be nearer the real one than the gap without.", "The ground state's values with spin–orbit coupling are our DFT code's without it, plus the changes that VASP finds in r²SCAN, since our DFT code can't add it with our PAW files that hold 4f electrons in the core."], "caution": "The crystal's structure or ground state is in some doubt; see the notes after the results.", "values": {"electron_mass_mₑ": 0.46, "electron_masses_by_direction_mₑ": {"along b": 0.4, "along a": 0.41, "normal to the ab plane": 0.61}, "electron_density_of_states_mass_mₑ": 1.2, "effective_density_of_conduction_states_at_300_K_per_cm3": 3.3e+19, "conduction_bottom_at": "zone-boundary point k = (0.5, 0.5, −0.5)", "distance_to_the_next_conduction_band_eV": 0.28, "hole_mass_mₑ": 0.53, "hole_masses_by_direction_mₑ": {"along b": 0.38, "along a": 0.38, "normal to the ab plane": 2.6}, "hole_density_of_states_mass_mₑ": 1.1, "effective_density_of_valence_states_at_300_K_per_cm3": 2.8e+19, "valence_top_at": "Γ", "distance_to_the_next_valence_band_eV": 0.0}, "structure": {"cell": {"a": 7.843, "b": 13.584, "c": 9.241, "beta": 106.43}, "sites": [["Cs", "2a", 0, 0, 0], ["Cs", "4g", 0, 0.3348, 0], ["Sm", "2d", 0, 0.5, 0.5], ["Tb", "4h", 0, 0.1668, 0.5], ["Te", "4i", 0.2271, 0, 0.6925], ["Te", "8j", 0.2329, 0.3315, 0.6932]], "relaxed_in": "r²SCAN+rVV10", "starting_structure": "a calculated one from the Alexandria database"}, "ground_state": {"method": "r²SCAN+rVV10", "program": "our DFT code", "energy_above_hull_meV_per_atom": 1, "magnetic_order_without_4f_moments": "none"}, "notes_on_the_results": {"notes": ["Two bands meet at the valence top, to within 5 meV.", "The remaining notes are on the crystal's structure and ground state.", "The ground state's band edges weren't searched for again with spin–orbit coupling, so its gap with that may be too wide."]}, "run_times": {"this_property": ["Our DFT code, r²SCAN+rVV10 single point with band energies, 6 runs (12 atoms, 3×3×3 k-mesh): from 10 s (bands at 38 k-points) to 46 s (bands at 320 k-points) on 16 vCPUs (Intel Xeon), summing to 3.3 min.", "BoltzTraP2, band interpolation and Boltzmann transport (12 atoms, 6 bands, 779 irreducible k-points): 23 s on 4 vCPUs (AMD EPYC).", "Together these used 54 vCPU-minutes."]}}